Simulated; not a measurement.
{"fragment": "CH3CCHC(CH2)O", "formula": "C5H6O", "face": "CoSi(100)", "about": "Part of a network of reactions for the thermal atomic layer deposition of CoSi on itself. The slab was cut from the crystal at rev-vdW-DF2's lattice (a = 4.419 Å), and is 7.5 Å thick, with its lowest 50% of atoms held and Co and Si outermost. In rev-vdW-DF2 it had the lowest surface energy, by only 1 to 3%, of 29 endings of 6 low-index faces that aren't polar, each in its smallest cell, at chemical potentials midway between those of the film's equilibria with its two neighbouring solids. In rev-vdW-DF2's tests of this slab with Cl, CO and an adatom, a finer k-mesh than the energies' moved an energy of adsorption by up to 0.008 eV (0.5%), a wider cell (where the site was the same) by 0.005 eV (0.3%), and more held layers by 0.01 eV (0.7%), where the percentages are of those energies' mean size. The clean slab has no moment in rev-vdW-DF2, but r²SCAN+rVV10 has a magnetic state that is 20 meV an atom lower, which isn't used.", "method": "Plane-wave PAW DFT. rev-vdW-DF2 made the structures and vibrations, from starts that learned potentials proposed, and r²SCAN+rVV10, optB88-vdW and RPBE are single points on those structures. optB88-vdW is close kin to rev-vdW-DF2, so their agreement shows little, and RPBE has no dispersion, so it binds large fragments too weakly. A star marks what is adsorbed. Each fragment is alone in its cell on a clean face, where a film that grows is crowded and rough. Energies are electronic, with no zero-point energy unless they say so. The slab is Co48Si48, with its lowest 48 atoms held, in a cell of 1.17 nm² by 25 Å, with a dipole correction. Its k-mesh is 2×2 shifted for structures and 3×3 for energies, which are extrapolated from a Gaussian smearing of 0.2 eV. Each energy had a search for lower electronic states. rev-vdW-DF2's also tested for a magnet, and the other methods have spin only where it found one. Free molecules and solids were relaxed in rev-vdW-DF2 too, in cells and meshes of their own, and each method has one cutoff for them and the slab. Atoms count as bonded within 1.22 times the sum of their covalent radii plus 0.1 Å, and hollows of different stacking aren't told apart. Wavenumbers are with the slab held still, so by the reduced mass the stretch of a bond to one of its atoms is too low, by up to about half where that atom is much the lighter.", "search": "The learned potential PET-MAD relaxed 112 starts, which were made by docking it at random sites. It then tried 96 changes to the lowest. Another learned potential relaxed 144 more starts. DFT relaxed 5 of the proposed structures.", "known_errors": ["Against 9 binding energies of H, O and small molecules on Ru, Rh and Ir, derived from measurements, the mean absolute error was 0.33 eV (29% of the mean size) in rev-vdW-DF2, 0.49 (43%) in r²SCAN+rVV10, 0.33 (29%) in optB88-vdW and 0.29 (25%) in RPBE. In rev-vdW-DF2, all of them were too strong. RPBE's error is mostly that of NH₃ and two alkanes, which it binds too weakly or not at all. In rev-vdW-DF2, 7 differences between them of over 0.2 eV (0.61 on average) were 25% off, and 100% had the right sign. So rev-vdW-DF2 missed our pass mark (0.2 eV and 25%, with differences under 50% off and 85% right in sign). Trends between faces are barely tested. No measured case had a halogen, a precursor or a large ligand, or was on Mo or a compound.", "A random 75 early fragments were searched again, about three times as hard and from another seed. In rev-vdW-DF2 that found a state over 0.1 eV lower (3% of a mean formation energy) in 6 of them, by at most 0.8 eV. The larger ones among them had had about 50 to 65 starts on PET-MAD, where later ones have 112."], "first_starts_that_became_something_else_on_PET-MAD": {"cyclo[C(CH3)CH2C(O)CH]*": 2}, "formation_energy_eV": {"reaction": "5 CH4(g) + H2O(g) → CH3CCHC(CH2)O* + 8 H2(g)", "rev-vdW-DF2": 4.42, "r²SCAN+rVV10": 5.01, "optB88-vdW": 4.36, "RPBE": 6.5, "range": "2.14 eV, 42% of their mean size (0.65 eV without RPBE)", "signs": "agree"}, "in_rev-vdW-DF2": {"bonded": "C to 1 Co (×2); O to 1 Si; C to 1 Co and 1 Si", "bonds_to_the_slab_Å": {"C1–Co(s)": [2.19], "O5–Si(s)": [1.79], "C6–Co(s)": [2.15], "C8–Si(s)": [1.91], "C8–Co(s)": [2.07]}, "own_bonds_Å": {"C1–C4": 1.43, "C4–O5": 1.34, "C4–C6": 1.45, "C6–C8": 1.44, "C8–C9": 1.51}, "bader_charge_e": -1.62, "bader_charges_e": {"C1": -0.17, "C4": 0.58, "O5": -1.3, "C6": -0.11, "C8": -0.74, "C9": 0.03}, "work_function_eV": {"clean": 4.79, "with_it": 4.45}, "d_band_centre_of_the_bonded_atoms_when_clean_eV": -1.05, "largest_move_of_a_slab_atom_Å": 0.18, "poses_and_their_eV_above_it_on_the_structures_mesh": [["C to 1 Co (×2); O to 1 Si; C to 1 Co and 1 Si", 0.0], ["C to 1 Co (×3); O to 1 Si; C to 1 Co and 1 Si", 0.04], ["C to 1 Co (×2); O to 1 Si; C to 1 Co and 1 Si", 0.1], ["C to 1 Co (×3); O to 1 Si; C to 1 Co and 1 Si", 0.16]], "structure_Å": "C1 0.00 0.00 1.98; H2 0.97 0.32 2.38; H3 -0.85 0.54 2.41; C4 -0.17 -1.41 1.85; O5 0.91 -2.11 1.45; C6 -1.44 -2.09 2.00; H7 -2.11 -1.56 2.69; C8 -1.87 -3.42 1.66; C9 -2.94 -4.00 2.55; H10 -3.51 -4.81 2.06; H11 -3.65 -3.23 2.89; H12 -2.47 -4.44 3.45; Co(s) 0.73 0.76 0.06; Si(s) 1.85 -1.38 0.11; Co(s) -2.32 -2.20 0.05; Si(s) -1.22 -4.40 0.16"}, "run_times": ["a search for a fragment's poses with the learned potential PET-MAD (108 atoms): 954 s on 16 vCPUs (AMD EPYC).", "relaxations with a learned potential, and not DFT (108 atoms): 40 s on one shared H100.", "rev-vdW-DF2 relaxation of a slab, 6 runs (96 to 108 atoms): 26 to 270 s each on 16 vCPUs (AMD EPYC).", "rev-vdW-DF2 single point on a slab, with a search for lower electronic states, 4 runs (96 to 108 atoms): 18 to 754 s each on 16 vCPUs (AMD EPYC).", "r²SCAN+rVV10 single point on a slab, with a search for lower electronic states, 2 runs (96 to 108 atoms): 173 to 219 s each on 16 vCPUs (AMD EPYC).", "optB88-vdW single point on a slab, with a search for lower electronic states, 2 runs (96 to 108 atoms): 42 to 77 s each on 16 vCPUs (AMD EPYC).", "RPBE single point on a slab, with a search for lower electronic states, 2 runs (96 to 108 atoms): 36 to 76 s each on 16 vCPUs (AMD EPYC).", "rev-vdW-DF2 force constants of an adsorbate by finite differences in the DFT code, 2 runs (108 atoms): 904 to 1,118 s each on 16 vCPUs (AMD EPYC)."]}